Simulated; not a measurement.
{"formula": "DyCu(TeO3)2Cl", "space_group": "P2_1/c", "property": "band gap", "method": {"name": "HSE06, without phonons or spin–orbit coupling", "program": "our DFT code", "known_error": "In our tests on nine magnetic oxides of copper, HSE06's gap was always wider than the measured one, by 1.4 eV on average."}, "notes": ["Whether the gap is direct is judged in the zone of the magnetic cell, which is twice as large as the crystal's primitive cell and folds its bands.", "Real 4f levels can lie within the gap, and absorb light below it.", "Excitations within a partly filled d shell can absorb light far below this gap.", "HSE06 with spin–orbit coupling isn't set up here for magnets.", "Spin–orbit coupling, which is left out, may change this gap.", "The remaining notes are on the crystal's structure and ground state.", "Dy is calculated as trivalent, with its 4f electrons held in the core, so their moment and levels are left out. Its PAW file is pslibrary's, regenerated with an added f projector that was set by agreement with VASP.", "r²SCAN can choose the wrong magnetic order, or give one to a crystal that really has none."], "structure": {"cell": {"a": 5.386, "b": 14.906, "c": 9.142, "beta": 98.95}, "sites": [["Dy", "4e", 0.2455, 0.0873, 0.4744], ["Cu", "4e", 0.231, 0.225, 0.177], ["Te", "4e", 0.2491, 0.6515, 0.7783], ["Te", "4e", 0.2724, 0.5896, 0.2948], ["Cl", "4e", 0.2245, 0.1049, 0.9502], ["O", "4e", 0.002, 0.1751, 0.6041], ["O", "4e", 0.0253, 0.6775, 0.2223], ["O", "4e", 0.1296, 0.5178, 0.1362], ["O", "4e", 0.3753, 0.5444, 0.8718], ["O", "4e", 0.4688, 0.1405, 0.2952], ["O", "4e", 0.4877, 0.2125, 0.597]], "relaxed_in": "r²SCAN", "starting_structure": "a measured one from the Crystallography Open Database"}, "values": {"band_gap_eV": 3.85, "gap_type": "indirect, but nearly direct", "least_direct_gap_eV": 3.88, "band_gap_with_spin_orbit_eV": null, "sizes_of_the_largest_moments_within_atomic_spheres_μB": {"Cu": 0.75}}, "ground_state": {"method": "r²SCAN", "program": "our DFT code", "energy_above_hull_meV_per_atom": 0, "band_gap_eV": 1.92, "magnetic_order_without_4f_moments": "antiferromagnetic"}, "run_times": {"this_property": ["Our DFT code, HSE06 single point with band energies (88 atoms, 4 k-points, bands at 3 k-points, spin-polarised): 29 min on 32 vCPUs (Intel Xeon)."]}}